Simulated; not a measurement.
{"formula": "Ti4Co7Sn6", "space_group": "R-3m", "property": "Bader charges", "method": {"name": "r²SCAN, with Bader's analysis of the density", "program": "our DFT code", "known_error": "In our tests on over 100 crystals, our DFT code's and VASP's mean charges of an element differed by 0.01 e in the median, and by about 0.3 e at most, in perchlorates, where our DFT code's match a calculation with all the electrons."}, "notes": ["Sites are numbered by element in the order of the structure's list, and are given only where an element's atoms differ by 0.05 e or more.", "A Bader charge is not an oxidation state: in a salt it's usually smaller, and in an alloy it also counts how the atoms share the space.", "Our own script averages the atoms' charges, and gives any maximum of the density on a bond between two like atoms of a non-metal or metalloid to those atoms.", "Electrons between the atoms, as in an electride, count as an atom's unless the density has a maximum there.", "The values leave out spin–orbit coupling.", "The remaining notes are on the crystal's structure and ground state.", "r²SCAN puts the magnetic metals Cr, Fe and Co too low in energy beside many of their compounds, so one that has been made can seem unstable, most of all where that element is among its competing phases. r²SCAN puts grey tin, the reference for Sn, about 0.1 eV per atom too far below white tin, the metal (against the real difference in Mehl et al., arXiv:2010.07168). So a metal's formation energy can be about 0.1 eV too high for each Sn atom, as our fit to measured intermetallics also finds, with a wide scatter. That changes its energy above the hull only where elemental Sn is a competing phase.", "r²SCAN can give a metal moments that are too large, or that the real one lacks, and can choose the wrong order."], "caution": "The crystal's structure or ground state is in some doubt; see the notes after the results.", "structure": {"cell": {"a": 11.423, "c": 14.432}, "sites": [["Ti", "6c", 0, 0, 0.2178], ["Ti", "18h", 0.1636, 0.8364, 0.5651], ["Co", "3a", 0, 0, 0], ["Co", "3b", 0, 0, 0.5], ["Co", "36i", 0.011, 0.2498, 0.2377], ["Sn", "18h", 0.0964, 0.9036, 0.3863], ["Sn", "18h", 0.1095, 0.8905, 0.9116]], "relaxed_in": "r²SCAN", "starting_structure": "a guess, made by putting other elements into a known structure and scaling its cell"}, "values": {"mean_charges_e": {"Ti": 1.32, "Co": -0.49, "Sn": -0.31}, "charges_of_unlike_sites_e": {"Co1": -0.58, "Co2": -0.59, "Co3": -0.47}, "mean_basin_volumes_Å3": {"Ti": 11.3, "Co": 14.5, "Sn": 20.9}}, "ground_state": {"method": "r²SCAN", "program": "our DFT code", "energy_above_hull_meV_per_atom": 258, "magnetic_order": "antiferromagnetic"}, "notes_on_the_results": {"notes": ["The remaining notes are on the crystal's structure and ground state.", "The crystal's relaxation began in space group Im-3m with 17 atoms in the primitive cell, and didn't keep that symmetry.", "Against the structure on which the magnetic orders were first compared, the lowest one's relaxation strains the crystal by up to 2.4% and shifts atoms by up to 0.45 Å."]}, "run_times": {"this_property": ["Our DFT code, r²SCAN single point with Bader charges (68 atoms, 128 k-points, spin-polarised): 9.1 min on 16 vCPUs (Intel Xeon)."]}}